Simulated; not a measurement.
{"formula": "RbB5O6(OH)4·2H2O", "space_group": "Aea2", "property": "electric field gradients and quadrupole couplings", "method": {"name": "r²SCAN+rVV10", "program": "dft", "known_error": "In our tests on 74 crystals, 83 quadrupole couplings of various elements lay typically 10% from the measured ones, and within 25% four times in five, though small ones can be far off."}, "notes": ["The gradients are for atoms at rest. Vzz is the tensor's principal value of largest size. A coupling is the size of eQVzz/h, for the isotope's tabulated quadrupole moment Q (Stone, IAEA, INDC(NDS)-0833, 2021). A site's number counts its element's sites in the structure's order.", "Our tests had no ²H. Where water or a CH₃, NH₃ or NH₄ group turns, a measured coupling is an average, and can be far smaller.", "The remaining notes are on the crystal's structure and ground state.", "The gap in r²SCAN+rVV10 is typically 20 to 30% too narrow, by our tests."], "caution": "Some of these results are doubtful; see the notes after them.", "values": {"sites": {"Rb": {"Vzz_1e21_V_per_m2": 5.3, "asymmetry": 0.56, "isotope": "87Rb", "quadrupole_coupling_size_MHz": 17.1, "highest_NQR_line_MHz": 9.0}, "H1": {"Vzz_1e21_V_per_m2": 3.57, "asymmetry": 0.11, "isotope": "2H", "quadrupole_coupling_size_MHz": 0.247, "highest_NQR_line_MHz": 0.192}, "H2": {"Vzz_1e21_V_per_m2": 3.41, "asymmetry": 0.12, "isotope": "2H", "quadrupole_coupling_size_MHz": 0.235, "highest_NQR_line_MHz": 0.184}, "H3": {"Vzz_1e21_V_per_m2": 2.67, "asymmetry": 0.09, "isotope": "2H", "quadrupole_coupling_size_MHz": 0.185, "highest_NQR_line_MHz": 0.143}, "H4": {"Vzz_1e21_V_per_m2": 3.37, "asymmetry": 0.09, "isotope": "2H", "quadrupole_coupling_size_MHz": 0.233, "highest_NQR_line_MHz": 0.18}, "B1": {"Vzz_1e21_V_per_m2": -0.26, "asymmetry": 0.02, "Vzz_axis": "at 56° to its shortest bond (to O)", "isotope": "11B", "quadrupole_coupling_size_MHz": 0.251, "highest_NQR_line_MHz": 0.126}, "B2": {"Vzz_1e21_V_per_m2": 2.55, "asymmetry": 0.21, "Vzz_axis": "at 89° to its shortest bond (to O)", "isotope": "11B", "quadrupole_coupling_size_MHz": 2.5, "highest_NQR_line_MHz": 1.26}, "B3": {"Vzz_1e21_V_per_m2": 2.53, "asymmetry": 0.23, "Vzz_axis": "at 89° to its shortest bond (to O)", "isotope": "11B", "quadrupole_coupling_size_MHz": 2.48, "highest_NQR_line_MHz": 1.25}, "O1": {"Vzz_1e21_V_per_m2": -13.0, "asymmetry": 0.86, "isotope": "17O", "quadrupole_coupling_size_MHz": 8.03, "highest_NQR_line_MHz": 2.17}, "O2": {"Vzz_1e21_V_per_m2": 8.11, "asymmetry": 0.21, "isotope": "17O", "quadrupole_coupling_size_MHz": 5.02, "highest_NQR_line_MHz": 1.49}, "O3": {"Vzz_1e21_V_per_m2": 8.18, "asymmetry": 0.16, "isotope": "17O", "quadrupole_coupling_size_MHz": 5.06, "highest_NQR_line_MHz": 1.51}, "O4": {"Vzz_1e21_V_per_m2": 10.0, "asymmetry": 0.36, "isotope": "17O", "quadrupole_coupling_size_MHz": 6.19, "highest_NQR_line_MHz": 1.81}, "O5": {"Vzz_1e21_V_per_m2": 9.28, "asymmetry": 0.41, "isotope": "17O", "quadrupole_coupling_size_MHz": 5.74, "highest_NQR_line_MHz": 1.67}, "O6": {"Vzz_1e21_V_per_m2": 7.71, "asymmetry": 0.31, "isotope": "17O", "quadrupole_coupling_size_MHz": 4.77, "highest_NQR_line_MHz": 1.41}}}, "structure": {"cell": {"a": 11.217, "b": 10.896, "c": 9.091}, "sites": [["Rb", "4a", 0, 0, -0.0015], ["H", "8b", -0.0052, 0.2405, 0.2633], ["H", "8b", 0.016, 0.1454, 0.6573], ["H", "8b", 0.1689, 0.3282, 0.2289], ["H", "8b", 0.2566, 0.1843, 0.1458], ["B", "4a", 0, 0, 0.4051], ["B", "8b", 0.1866, 0.4048, 0.8112], ["B", "8b", 0.2014, 0.0543, 0.5013], ["O", "8b", 0.0233, 0.3241, 0.2464], ["O", "8b", 0.0657, 0.4134, 0.8104], ["O", "8b", 0.0813, 0.0707, 0.5002], ["O", "8b", 0.223, 0.1139, 0.0933], ["O", "8b", 0.2425, 0.3262, 0.7174], ["O", "8b", 0.2445, 0.4727, 0.4062]], "relaxed_in": "r²SCAN+rVV10", "starting_structure": "a measured one from the Crystallography Open Database"}, "ground_state": {"method": "r²SCAN+rVV10", "program": "dft", "energy_above_hull_meV_per_atom": 6, "magnetic_order": "none"}, "notes_on_the_results": {"notes": ["By Löwdin's projections, B1's p orbital along the axis of Vzz holds 0.56 electrons, and the two across it 0.57 each on average; B2's p orbital along the axis of Vzz holds 0.52 electrons, and the two across it 0.60 each on average; B3's p orbital along the axis of Vzz holds 0.52 electrons, and the two across it 0.61 each on average. These counts move charge from anions to cations, so they compare only between sites with like neighbours, and to about 0.03 electron. In our tests an imbalance of under 0.2 electron followed the gradient poorly.", "Where the asymmetry is near 1, Vzz's sign and axis say little."]}, "run_times": {"this_property": ["r²SCAN+rVV10 single point with electric field gradients (52 atoms, 72 k-points): 18 s on 16 vCPUs (AMD EPYC).", "r²SCAN+rVV10 single point (52 atoms, 72 k-points): 37 s on 16 vCPUs (AMD EPYC).", "Together these used 15 vCPU-minutes."]}}